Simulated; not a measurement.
{"formula": "Ho5Sb3", "space_group": "P6_3/mcm", "property": "magnetic moments under pressure", "method": {"name": "r²SCAN+rVV10, from cells of slightly less and more volume with the shape and atoms relaxed, at 0 K", "program": "our DFT code", "known_error": "In our tests of r²SCAN on three strongly magnetic metals, the net moment's fall with pressure was within 12% of the measured one in two of them, but three times too small in YFe₂, and in 29 crystals whose d ln m/d ln V was 1 or more, another meta-GGA found no magnetic order in half, and typically differed by a factor of two in the rest; none of those tests used our PAW files with 4f in the core."}, "notes": ["The values leave out spin–orbit coupling.", "The remaining notes are on the crystal's structure and ground state.", "Ho is calculated as trivalent, with its 4f electrons held in the core, so their moment and levels are left out. Its PAW file is pslibrary's, regenerated with an added f projector that was set by agreement with VASP.", "The ground state's values with spin–orbit coupling are our DFT code's without it, plus the changes that VASP finds in r²SCAN, since our DFT code can't add it with our PAW files that hold 4f electrons in the core."], "caution": "The crystal's structure or ground state is in some doubt; see the notes after the results.", "values": {"log_moment_slope_with_log_volume": null, "hydrostatic_bulk_modulus_GPa": 75.7}, "structure": {"cell": {"a": 8.867, "c": 6.207}, "sites": [["Ho", "4d", "1/3", "2/3", 0], ["Ho", "6g", 0.2475, 0, 0.25], ["Sb", "6g", 0.6121, 0, 0.25]], "relaxed_in": "r²SCAN+rVV10", "starting_structure": "a calculated one from the Materials Project"}, "ground_state": {"method": "r²SCAN+rVV10", "program": "our DFT code", "energy_above_hull_meV_per_atom": 0, "magnetic_order_without_4f_moments": "ferromagnetic", "kind_of_order_is_decided_in_this_method": false}, "notes_on_the_results": {"notes": ["With 2% less and more volume (steps of 0.02 in ln V), and the shape and atoms relaxed, in the same magnetic order, the pressure changes by +1.58 and −1.45 GPa, which is a bulk modulus of 75.7 GPa. Each 1% of volume changes a by 0.29% and c by 0.42%.", "The remaining notes are on the crystal's structure and ground state.", "Learned potentials relaxed some other structures of this formula and put them higher, and DFT didn't calculate them, so one may still be lower.", "The magnetic order is undecided, since a rougher run with opposed spins, which are slight within the atomic spheres, ended near or below parallel spins and wasn't followed up. DFT often gives a metal weak moments, outside its 4f shells, that the real one lacks, so this one's may not be real. In the real crystal, ordered 4f spins can induce such weak moments, and set their order."]}, "run_times": {"this_property": ["Our DFT code, r²SCAN+rVV10 relaxation in a fixed cell, 5 runs (16 atoms, 288 k-points, spin-polarised): from 71 s (2 steps) to 1.7 min (3 steps) on 16 vCPUs (AMD EPYC), summing to 7.5 min."]}}